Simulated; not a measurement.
{"formula": "Ti2VAu", "space_group": "P4_2/mmc", "property": "relaxed structure and formation energy", "method": {"name": "r²SCAN", "program": "our DFT code", "known_error": "On magnetic metals in our tests, it missed measured formation enthalpies by 0.08 eV per atom and volumes by 2% on average. Its competing phases and elements may have used any of our builds. Put on one zero, their energies agreed within 0.13 meV per atom in nine of ten, but about one magnetic run in fifty ended in another state."}, "notes": ["A learned potential took the relaxation's first steps, and DFT finished it. No distortion of lower symmetry was looked for, except any that an order of spins or orbitals brings, so the crystal may be unstable against one.", "The values with spin–orbit coupling rest on a further run, with no atom moved and the spins started along c. All the others leave it out. In our tests on six compounds, our DFT code and VASP differed by 0.01 eV per atom on average in the coupling's effect on the formation energy.", "The hull is built from a list of measured and predicted phases of these elements, in the same method. Most of those were relaxed by a learned potential and then loosely by DFT, which in a few left the potential's cell as it was.", "In our tests the cohesive energies of 22 transition metals missed by 0.4 eV per atom on average, and a compound carries its elements' errors in proportion.", "The states at the Fermi level are averaged over about 0.1 eV.", "The formation energy is relative to ω-Ti (lower in r²SCAN than its usual form), bcc V and fcc Au.", "Our list of phases has no other structure of this formula, so none was compared.", "r²SCAN can give a metal moments that are too large, or that the real one lacks, and can choose the wrong order."], "structure": {"cell": {"a": 5.025, "c": 5.034}, "sites": [["Ti", "4j", 0.2514, 0, 0], ["V", "2f", 0.5, 0.5, 0.25], ["Au", "2c", 0, 0.5, 0]], "relaxed_in": "r²SCAN", "before_relaxation": {"source": "a calculated one from the Open Quantum Materials Database", "space_group": "P4_2/mmc", "cell": {"a": 5.001, "c": 4.991}, "sites": [["Ti", "4j", 0.2533, 0, 0], ["V", "2f", 0.5, 0.5, 0.25], ["Au", "2c", 0, 0.5, 0]]}}, "values": {"formation_energy_eV_per_atom": -0.323, "energy_above_hull_meV_per_atom": 0, "cohesive_energy_eV_per_atom": 4.69, "band_gap_eV": 0.0, "states_at_fermi_level_per_eV_per_atom": 0.7, "unenhanced_sommerfeld_coefficient_mJ_per_K2_per_mol_of_atoms": 1.65, "density_g_per_cm3": 8.98, "volume_Å3_per_atom": 15.89, "magnetic_order": "antiferromagnetic", "kind_of_order_is_decided_in_this_method": true, "net_moment_μB_per_formula_unit": 0.0, "formation_energy_with_spin_orbit_eV_per_atom": -0.359, "band_gap_with_spin_orbit_eV": 0.0, "states_at_fermi_level_with_spin_orbit_per_eV_per_atom": 0.71, "dimensions_of_bonding": 3, "is_polar": false, "nearest_neighbours_Å": {"Ti–Ti": 2.5, "V–V": 2.52, "Ti–Au": 2.81}, "neighbours": {"Ti": "6 Ti (1 at 2.50, 1 at 2.53 and 4 at 3.09 Å), 4 Au at 2.81 Å and 4 V at 3.08 Å", "V": "2 V at 2.52 Å (180° apart), 4 Au at 2.81 Å and 8 Ti at 3.08 Å", "Au": "8 Ti at 2.81 Å and 4 V at 2.81 Å [icosahedron]"}, "lowest_mixture_of_other_formulas": [{"formula": "Ti5VAu2", "space_group": "P-4m2", "share_of_atoms": 0.667, "formation_energy_eV_per_atom": -0.359, "structure_is_from": "OQMD"}, {"formula": "TiAu", "space_group": "Pmma", "share_of_atoms": 0.167, "formation_energy_eV_per_atom": -0.478, "structure_is_from": "the Materials Project"}, {"formula": "V", "share_of_atoms": 0.167}], "energy_above_that_mixture_meV_per_atom": -4}, "run_times": {"relaxation_and_ground_state": ["The learned potential PET-OMat, first guess at the structure, which DFT may not use (8 atoms): 9 s on 4 vCPUs (AMD EPYC).", "Our DFT code, r²SCAN single point, 11 runs: from 8 s (8 atoms, 250 k-points, light settings) to 61 s (8 atoms, 686 k-points, spin-polarised) on 4 vCPUs (Intel Xeon), summing to 4.8 min.", "Our DFT code, r²SCAN single point, 6 runs (16 atoms, spin-polarised, light settings): from 14 s to 21 s (both of those: 128 k-points) on 16 vCPUs (Intel Xeon), summing to 99 s.", "Our DFT code, r²SCAN relaxation, 4 runs (spin-polarised): from 8 s (8 atoms, 288 k-points, 5 steps) to 44 s (16 atoms, 144 k-points, 6 steps) on 16 vCPUs, summing to 85 s.", "Our DFT code, r²SCAN single point with band energies (8 atoms, 686 k-points, bands at 174 k-points, spin-polarised): 13 s on 16 vCPUs (AMD EPYC).", "Our DFT code, r²SCAN single point with density of states (8 atoms, 128 k-points, 1,024-point k-mesh for the density of states, spin-polarised): 43 s on 4 vCPUs (Intel Xeon).", "Our DFT code, r²SCAN+SOC single point with density of states (8 atoms, 128 k-points, 1,024-point k-mesh for the density of states): 16 s on 16 vCPUs (AMD EPYC).", "Together these used 80 vCPU-minutes."]}}